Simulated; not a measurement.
{"formula": "CuSeO3", "space_group": "P2_1/m", "property": "effective masses", "method": {"name": "r²SCAN+rVV10 without spin–orbit coupling or phonons, as the bare bands' conductivity masses, averaged over each edge's carriers at 300 K", "program": "The DFT code and BoltzTraP2 26.3.1"}, "notes": ["The layers lie in the ab plane.", "A carrier's mass is the harmonic mean over directions.", "The distance to the next band is the least at one k-point, among the states within 0.1 eV of the edge.", "The moments are held in their order, which a real crystal may have lost at 300 K. Another order, even of nearly the same energy, can halve or double a heavy mass.", "Values are capped at 50 mₑ. A heavier mass is only rough, and the interpolation's noise can make it far too light.", "The remaining notes are on the crystal's structure and ground state.", "r²SCAN binds monovalent Cu in oxides too weakly against divalent Cu and the metal, by about 0.1 eV for each Cu atom in our test against measurement. So it makes Cu₂O unstable against CuO and Cu, though the real one is stable.", "Without a U, the gap in r²SCAN+rVV10 of a compound with moments on an open d shell can be several times too narrow.", "r²SCAN+rVV10 can choose the wrong magnetic order, or give one to a crystal that really has none."], "caution": "Some of these results are doubtful; see the notes after them.", "structure": {"cell": {"a": 3.61, "b": 6.037, "c": 6.419, "beta": 101.24}, "sites": [["Cu", "2a", 0, 0, 0], ["Se", "2e", 0.4074, 0.25, 0.6776], ["O", "2e", 0.3125, 0.25, 0.9426], ["O", "4f", 0.2999, 0.5274, 0.2816]], "relaxed_in": "r²SCAN+rVV10", "starting_structure": "a calculated one from the Alexandria database"}, "values": {"electron_mass_mₑ": 3.5, "electron_masses_by_direction_mₑ": {"along a": 1.6, "along b": 4.4, "normal to the ab plane": "over 50"}, "electron_mass_within_layers_mₑ": 2.3, "electron_density_of_states_mass_mₑ": 4.0, "effective_density_of_conduction_states_at_300_K_per_cm3": 2e+20, "distance_to_the_next_conduction_band_of_its_spin_eV": 0.15, "hole_mass_mₑ": 6.1, "hole_masses_by_direction_mₑ": {"along b": 3.1, "along a": 5.9, "normal to the ab plane": "over 50"}, "hole_mass_within_layers_mₑ": 4.1, "hole_density_of_states_mass_mₑ": 5.8, "effective_density_of_valence_states_at_300_K_per_cm3": 3.5e+20, "distance_to_the_next_valence_band_of_its_spin_eV": 0.1}, "ground_state": {"method": "r²SCAN+rVV10", "program": "dft", "energy_above_hull_meV_per_atom": 34, "magnetic_order": "antiferromagnetic"}, "notes_on_the_results": {"notes": ["Electrons: 1.57 mₑ along a, 4.37 along b and 2400 normal to the ab plane, with a harmonic mean of 3.46. Within the layers the mass runs from 1.57 mₑ along a to 4.37 along b, with a harmonic mean of 2.31. Their density-of-states mass, with all bands and valleys, is 4.04 mₑ. At the edge's own wavevector, the next band of its spin lies 0.34 eV higher. Among the states within 0.1 eV of the edge, that vertical distance falls to about 0.15 eV.", "Holes: 3.11 mₑ along b, 5.94 along a and 500 normal to the ab plane, with a harmonic mean of 6.11. Within the layers the mass runs from 3.11 mₑ along b to 5.94 along a, with a harmonic mean of 4.09. Their density-of-states mass, with all bands and valleys, is 5.81 mₑ. At the edge's own wavevector, the next band of its spin lies 0.30 eV lower. Among the states within 0.1 eV of the edge, that vertical distance falls to about 0.10 eV.", "The gap of these bands, 1.21 eV, is well under HSE06's, 3.31, but HSE06 can overstate the gaps of such compounds, so either may be the nearer.", "The magnetic cell is twice as large as the crystal's primitive cell. That folds the bands, so the next band can be the same one, brought from another wavevector.", "The remaining notes are on the crystal's structure and ground state.", "The crystal lies 34 meV per atom above another structure of this formula, one from the Materials Project in space group Pbca."], "on_the_method": {"known_error": "We have no test on magnets or on bands as narrow as its electrons' and holes', whose masses depend strongly on the functional, and whose real carriers often hop as small polarons."}}, "run_times": {"this_property": ["r²SCAN+rVV10 single point with band energies, 4 runs (20 atoms, 150 k-points, spin-polarised): from 19 s (bands at 67 k-points) to 66 s (bands at 320 k-points) on 16 vCPUs (AMD EPYC), summing to 3.1 min.", "BoltzTraP2, band interpolation and Boltzmann transport (20 atoms, 8 bands, 327 irreducible k-points): 4 s on 4 vCPUs (Intel Xeon).", "Together these used 50 vCPU-minutes."]}}